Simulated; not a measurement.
{"material": "amorphous ZrO₂", "defect": "S in place of Zr", "method": "These results are calculated by density functional theory, in the hybrid HSE06 unless a key names another functional. The film is modelled by 6 periodic cells, with no surface, which were chosen from 12 for a low energy and a wide gap. First the learned potential PET-MAD-S 1.6 quenched them from the melt at about 70 K/ps, with springs to keep hot anions from pairing. r²SCAN then aged each by keeping whichever of over 100 local disturbances lowered it, and r²SCAN+rVV10 relaxed it to zero stress. Plain r²SCAN then relaxed its atoms once more. Each site is a random Zr atom of a cell. The film only relaxes about the defect, and isn't melted or annealed with it, so an impurity that was there during growth may be bonded otherwise. Our plane-wave PAW DFT code relaxed each charge at fixed volume and spin, first in r²SCAN (500 eV) from distorted starts and from the neighbouring charges' structures, and then in HSE06 (450 eV) from the best of those, at Γ. Spin–orbit coupling and zero-point motion are left out. Charged cells have Kumagai and Oba's correction, and vertical levels that of Gake et al., both in our own code, with the film's dielectric constants from perturbation theory in r²SCAN, at Γ in one to three of its cells.", "known_error": "In our tests, mostly on vacancies, H and main-group guests in oxides and nitrides, a site's thermodynamic level in HSE06 moved by 0.05 eV in VASP at the same structures (root mean square), by 0.2 in a cell four times as large, and by 0.2 with 60% more starts, which moved a mean of six sites by 0.1. Most hardly moved, and a few by 1 eV or more. Those starts moved HSE06's vertical levels by 0.4 eV, and formation energies in both HSE06 and r²SCAN by 0.2, apart from two sites in Si₃N₄. Where we compared them, HSE06's gaps of such cells lay from about 1.5 eV under measured ones (SiO₂ and AlN) to about 1 over (Nb₂O₅), so whether a level near an edge is in a real film's gap isn't settled.", "check_against_measurements": "In HSE06, eleven vertical levels in amorphous oxides were 0.9 eV from measured absorption, photoemission and detrapping energies (root mean square), which misses our bar of 0.6, though an absorption also has the attraction that these leave out. The error in a change was 1.2 eV, against 2.1 for predicting none. HSE06's thermodynamic levels in two silicate glasses failed against redox potentials in melts: under 80% of pairs were in order, and changes were worse than predicting none. A melt compensates each charge and these cells don't, and the errors follow the defect's charge, by about 1 eV for each unit.", "definitions": "A level is the Fermi level at which two relaxed charges are equal in energy, whatever barrier lies between them. A vertical level keeps the atoms of its first charge, and has no attraction between electron and hole. Each method's edges are its own highest filled and lowest empty levels of the same cell with nothing added. They can be tail states, and they and the film's own traps can lie on the miscoordinated atoms that a fast quench leaves. U is the level at which a charge gains an electron less that at which it loses one. It is given only at sites where every carrier is on or beside the defect, and the spin on the S changes in both steps with no bond between anions made or broken, so its mean needn't be the difference of the mean levels. A carrier counts as spread if under about half of it lies in a sphere of 15 atoms' volume. So small a cell can't hold a shallow, hydrogen-like state. A state with no unpaired electron is spin-restricted. Each method has its own state of each charge, which is the lowest that it found, except that one with a spread carrier has to be 0.7 eV lower to count, and one with a carrier trapped elsewhere 0.5 eV. Charges that weren't tried can be lower, as the film itself can trap further carriers. A bond is any contact within 0.45 Å of the covalent radii's sum that no third atom bridges at over 80°. Formation energies have the Fermi level at the method's own valence edge, and exchange atoms with orthorhombic S₈ and ω-Zr. They leave out what the glass itself gained, where undoing the defect shows a gain. If the S held all the change, its formal valence would be the charge plus 4. An atom's spin or share is that in its Voronoi cell.", "charges_tried": ["+2", "+1", "0", "−1"], "site": "3 of 6", "place_angstrom": [4.13, 0.97, 7.46], "bonds_of_the_Zr_that_was_there_in_r2scan": "O at 1.97, O at 1.99, O at 2.04, O at 2.12, O at 2.21, O at 2.57 Å", "the_host_cells_atoms_by_number_of_bonds_in_r2scan": {"O": {"2": 2, "3": 44, "4": 26}, "Zr": {"5": 1, "6": 14, "7": 17, "8": 4}}, "structure_before_relaxing_made_from_the_r2scan_host": {"lattice_angstrom": [[10.934, -0.122, 0.162], [-0.114, 11.28, 0.072], [0.161, 0.07, 10.862]], "positions_angstrom": {"O1": [3.13, 9.31, 3.2], "O2": [2.6, 5.38, 9.8], "O3": [5.47, 4.79, 5.38], "O4": [10.8, 6.61, 10.31], "O5": [4.55, 7.03, 3.26], "O6": [2.62, 10.76, 8.12], "O7": [4.6, 0.75, 9.43], "O8": [3.43, 4.46, 2.07], "O9": [6.38, 7.21, 7.99], "O10": [10.29, 1.44, 11.53], "O11": [7.09, 6.42, 3.68], "O12": [6.81, 1.28, 4.74], "O13": [9.45, -0.11, 6.65], "O14": [0.7, 9.49, 3.93], "O15": [7.52, 9.7, 7.96], "O16": [8.4, 7.69, 9.93], "O17": [2.09, 2.19, 8.44], "O18": [2.09, 0.56, 2.9], "O19": [9.95, 2.79, 7.47], "O20": [8.09, 10.7, 4.19], "O21": [4.83, 9.09, 8.9], "O22": [7.8, 10.85, 10.19], "O23": [1.36, 7.56, 6.01], "O24": [4.35, 2.72, 0.36], "O25": [3.5, 4.63, 7.32], "O26": [9.49, 7.07, 3.08], "O27": [10.01, 9.75, 10.71], "O28": [7.24, 2.45, 10.12], "O29": [2.85, 8.97, 0.73], "O30": [9.56, 6.37, 6.43], "O31": [8.59, 5.69, 1.14], "O32": [11.3, 3.45, 9.98], "O33": [6.01, 9.33, 2.89], "O34": [0.92, 5.54, 1.14], "O35": [10.4, 11.09, 2.65], "O36": [4.42, 11.37, 4.52], "O37": [10.81, 5.21, 4.39], "O38": [1.76, 3.09, 3.58], "O39": [4.76, 0.81, 1.92], "O40": [8.69, 3.93, 5.16], "O41": [4.44, 7.04, 6.27], "O42": [0.84, 10.7, 6.16], "O43": [-0.87, 3.77, 2.12], "O44": [10.79, 1.36, 4.8], "O45": [3.03, 5.32, 4.55], "O46": [4.48, 3.01, 3.83], "O47": [6.97, 3.86, 3.37], "O48": [7.43, 1.69, 7.17], "O49": [7.08, 4.29, 7.31], "O50": [3.61, 6.7, 0.73], "O51": [1.58, 7.08, 3.39], "O52": [0.49, 8.33, 1.2], "O53": [8.52, -2.15, 1.88], "O54": [2.6, 1.38, 5.91], "O55": [9.32, 8.7, 5.12], "O56": [7.27, 0.68, 1.59], "O57": [3.28, 9.25, 5.98], "O58": [-0.09, 0.63, 8.6], "O59": [2.0, -0.06, 10.96], "O60": [5.85, 5.12, 1.22], "O61": [8.75, 4.98, 9.45], "O62": [4.89, 2.57, 6.55], "O63": [2.16, 8.43, 9.18], "O64": [5.61, 5.13, 9.49], "O65": [1.75, 2.48, 11.95], "O66": [5.15, 10.12, 0.27], "O67": [11.18, 5.35, 8.0], "O68": [6.61, 9.12, 5.47], "O69": [5.36, 10.92, 7.0], "O70": [6.27, 7.72, 11.27], "O71": [10.48, 8.63, 8.12], "O72": [1.26, 3.57, 6.27], "Zr73": [6.75, 3.14, 5.47], "Zr74": [9.7, 6.71, 8.46], "Zr75": [10.09, 10.6, 4.74], "Zr76": [8.11, 3.04, 8.47], "Zr77": [9.52, 7.8, 0.93], "Zr78": [0.22, 1.96, 2.57], "Zr79": [1.01, 1.56, 10.16], "Zr80": [1.61, 5.07, 3.0], "Zr81": [6.15, 0.06, 3.25], "Zr82": [8.96, -0.27, 1.03], "Zr83": [0.53, 1.47, 6.7], "Zr84": [10.26, 4.59, 0.39], "Zr85": [1.49, 9.95, 1.99], "Zr86": [1.77, 4.26, 8.33], "Zr87": [3.31, 3.48, 5.48], "Zr88": [4.24, 4.82, 10.97], "Zr89": [5.41, 5.53, 7.36], "Zr90": [6.99, 5.89, -0.26], "Zr91": [7.69, 8.39, 3.82], "Zr92": [8.64, 5.02, 3.35], "Zr93": [3.44, 10.21, 9.93], "Zr94": [5.26, 5.06, 3.3], "Zr95": [5.36, 8.72, 6.94], "Zr96": [4.59, 8.38, 1.72], "Zr97": [3.38, 2.28, 2.22], "Zr98": [1.96, 7.23, 10.82], "Zr99": [10.34, 4.45, 6.24], "Zr100": [7.32, 11.15, 6.26], "Zr101": [2.62, 10.86, 4.73], "Zr102": [10.79, 7.36, 4.73], "Zr103": [9.37, 10.25, 8.75], "Zr104": [3.12, 7.51, 4.69], "Zr105": [1.57, 9.12, 7.35], "Zr106": [6.62, 9.15, 9.83], "Zr107": [5.93, 1.19, 10.98], "S108": [4.13, 0.97, 7.46]}}, "gap_in_hse06_ev": 5.15, "gap_in_r2scan_ev": 3.99, "levels": [{"charges": "+2/+1", "above_valence_edge_in_hse06_ev": 4.31, "below_conduction_edge_in_hse06_ev": 0.84, "above_valence_edge_in_r2scan_ev": 3.19}, {"charges": "+1/0", "above_valence_edge_in_hse06_ev": 1.45, "below_conduction_edge_in_hse06_ev": 3.69, "above_valence_edge_in_r2scan_ev": 0.77}, {"charges": "0/−1", "above_valence_edge_in_hse06_ev": 3.99, "below_conduction_edge_in_hse06_ev": 1.16, "above_valence_edge_in_r2scan_ev": 3.15}, {"charges": "+2/0", "above_valence_edge_in_hse06_ev": 2.88, "below_conduction_edge_in_hse06_ev": 2.27, "above_valence_edge_in_r2scan_ev": 1.98}], "vertical_levels": [{"from_charge": "+1", "to_charge": "+2", "above_valence_edge_in_hse06_ev": -0.05, "below_conduction_edge_in_hse06_ev": 5.2, "notes_on_hse06": ["Here it lies within the valence band."]}, {"from_charge": "+1", "to_charge": "0", "above_valence_edge_in_hse06_ev": 3.05, "below_conduction_edge_in_hse06_ev": 2.1}, {"from_charge": "0", "to_charge": "+1", "above_valence_edge_in_hse06_ev": 0.23, "below_conduction_edge_in_hse06_ev": 4.92}, {"from_charge": "−1", "to_charge": "0", "above_valence_edge_in_hse06_ev": 1.19, "below_conduction_edge_in_hse06_ev": 3.95}], "u_by_charge_in_hse06_ev": {"+1": -2.85, "0": 2.53}, "states_in_hse06": [{"charge": "+2", "unpaired_electrons": 0, "lowest_of_the_charges_tried_at_fermi_levels": "below 2.88 eV", "formation_energy_in_r2scan_ev": 4.21, "correction_included_in_hse06_ev": 0.03, "bonds_of_the_added_S": "O at 1.45, O at 1.46, O at 1.47, O at 1.52 Å", "unpaired_electrons_tried_in_either_method": [0], "starts": {"HSE06": 1, "r²SCAN": 8}, "largest_force_ev_per_angstrom": 0.041, "relaxed_positions_of_atoms_that_moved_over_0.15_angstrom": {"O3": [5.43, 4.64, 5.4], "O6": [2.44, 10.77, 8.22], "O7": [5.04, 1.35, 8.87], "O9": [6.43, 7.04, 7.82], "O12": [6.98, 1.24, 4.9], "O17": [1.81, 2.22, 8.38], "O19": [9.8, 2.78, 7.37], "O25": [3.55, 4.36, 7.34], "O28": [7.4, 2.53, 10.2], "O36": [4.58, 11.3, 4.56], "O41": [4.35, 6.89, 6.35], "O48": [7.12, 1.38, 7.6], "O49": [7.05, 4.05, 7.25], "O54": [2.51, 1.45, 5.74], "O62": [5.1, 2.25, 6.64], "O66": [5.08, 10.59, -0.15], "O69": [5.33, 11.16, 7.07], "O70": [6.14, 7.87, 11.2], "Zr73": [6.86, 3.18, 5.24], "Zr76": [8.23, 3.21, 8.6], "Zr89": [5.4, 5.36, 7.36], "Zr93": [3.32, 10.16, 9.82], "Zr95": [5.36, 8.49, 6.96], "Zr96": [4.53, 8.27, 1.86], "Zr100": [7.43, 10.86, 6.15], "Zr101": [2.77, 10.94, 4.85], "Zr106": [6.57, 9.33, 9.84], "Zr107": [6.03, 1.32, 11.04], "S108": [5.61, 1.22, 7.55]}}, {"charge": "+1", "unpaired_electrons": 1, "carriers": "on or beside the defect", "formation_energy_in_r2scan_ev": 7.4, "correction_included_in_hse06_ev": -0.06, "bonds_of_the_added_S": "O at 1.48, O at 1.49, O at 1.50 Å", "atoms_with_most_spin": [{"atom": "S108", "spin": 0.39}, {"atom": "O6", "spin": 0.2, "from_the_added_atom_angstrom": 2.4, "bonds": "Zr at 1.99, Zr at 2.06 Å"}, {"atom": "O62", "spin": 0.15, "from_the_added_atom_angstrom": 1.5, "bonds": "S at 1.48, Zr at 2.40, Zr at 2.71 Å"}, {"atom": "O69", "spin": 0.1, "from_the_added_atom_angstrom": 1.5, "bonds": "S at 1.49, Zr at 2.27, Zr at 2.51 Å"}], "unpaired_electrons_tried_in_either_method": [1], "starts": {"HSE06": 1, "r²SCAN": 20}, "largest_force_ev_per_angstrom": 0.031, "relaxed_positions_of_atoms_that_moved_over_0.15_angstrom": {"O3": [5.38, 4.5, 5.48], "O7": [4.65, 0.95, 9.0], "O17": [1.83, 2.21, 8.37], "O25": [3.55, 4.46, 7.37], "O54": [2.47, 1.45, 5.7], "O62": [4.83, 2.18, 6.88], "O66": [5.11, 10.42, 0.0], "O69": [5.33, 11.11, 7.09], "O70": [6.16, 7.81, 11.21], "Zr73": [6.92, 3.12, 5.46], "Zr96": [4.54, 8.26, 1.81], "S108": [4.51, 0.88, 7.52]}}, {"charge": "0", "unpaired_electrons": 0, "carriers": "on or beside the defect", "lowest_of_the_charges_tried_at_fermi_levels": "above 2.88 eV and below 3.99 eV", "formation_energy_in_r2scan_ev": 8.17, "bonds_of_the_added_S": "O at 1.53, O at 1.54, O at 1.55 Å", "unpaired_electrons_tried_in_either_method": [0, 2], "starts": {"HSE06": 1, "r²SCAN": 19}, "largest_force_ev_per_angstrom": 0.011, "relaxed_positions_of_atoms_that_moved_over_0.15_angstrom": {"O3": [5.39, 4.54, 5.49], "O6": [2.16, 10.73, 8.38], "O7": [4.71, 0.9, 8.95], "O17": [1.81, 2.2, 8.36], "O21": [4.79, 9.22, 8.76], "O25": [3.56, 4.49, 7.41], "O38": [1.64, 3.1, 3.49], "O48": [7.61, 1.75, 7.06], "O54": [2.44, 1.5, 5.67], "O58": [-0.27, 0.7, 8.62], "O62": [4.92, 2.2, 6.81], "O63": [2.25, 8.3, 9.16], "O66": [5.09, 10.38, 0.03], "O69": [5.5, 11.13, 7.07], "O70": [6.15, 7.81, 11.2], "Zr73": [6.9, 3.12, 5.49], "Zr93": [3.31, 10.17, 9.85], "S108": [4.52, 0.85, 7.41]}}, {"charge": "−1", "unpaired_electrons": 1, "carriers": "on or beside the defect", "lowest_of_the_charges_tried_at_fermi_levels": "above 3.99 eV", "formation_energy_in_r2scan_ev": 11.32, "correction_included_in_hse06_ev": 0.2, "bonds_of_the_added_S": "O at 1.52, O at 1.54 Å", "atoms_with_most_spin": [{"atom": "S108", "spin": 0.59}, {"atom": "O69", "spin": 0.16, "from_the_added_atom_angstrom": 1.5, "bonds": "S at 1.52, Zr at 2.21, Zr at 2.56 Å"}, {"atom": "O62", "spin": 0.13, "from_the_added_atom_angstrom": 1.5, "bonds": "S at 1.54, Zr at 2.23, Zr at 2.27 Å"}], "unpaired_electrons_tried_in_either_method": [1], "starts": {"HSE06": 1, "r²SCAN": 14}, "largest_force_ev_per_angstrom": 0.043, "relaxed_positions_of_atoms_that_moved_over_0.15_angstrom": {"O6": [2.31, 10.7, 8.31], "O7": [4.55, 0.65, 9.73], "O17": [1.8, 2.19, 8.36], "O25": [3.57, 4.41, 7.34], "O48": [7.53, 1.74, 7.05], "O54": [2.46, 1.48, 5.69], "O58": [-0.25, 0.66, 8.63], "O62": [4.96, 2.29, 6.3], "O63": [2.18, 8.2, 9.09], "O66": [5.22, 10.0, 0.37], "O69": [5.38, 11.25, 7.08], "S108": [4.69, 1.21, 7.37]}}]}